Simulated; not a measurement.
{"formula": "BiPd2O4", "space_group": "P-1", "property": "Seebeck coefficient against doping and temperature", "of": {"carriers": "electrons"}, "method": {"name": "Boltzmann equation at a constant relaxation time, on r²SCAN's bands with spin–orbit coupling", "program": "The DFT code and BoltzTraP2 26.3.1", "known_error": "In our tests on six undoped semimetals at 300 K, it had the wrong sign in four, and missed the measured coefficients by 9 to 177 μV/K. In later tests with the DFT code on ScAs and WSi₂, whose bands overlap by over 1 eV, it had the right signs, and missed their small coefficients by up to 7 μV/K. Our only test on a doped crystal whose bands overlap by over 0.1 eV in r²SCAN was Cu₃SbSe₄, which is really a semiconductor, and there it missed measured coefficients by up to 340 μV/K."}, "notes": ["BoltzTraP2 interpolated the bands from 658 k-points that symmetry leaves distinct, and misses further points near the edges by about 3 meV.", "Each mass is that of one parabolic band with as many electrons and the same conductivity or Seebeck coefficient. Those are of the electrons alone, and count the undoped crystal's own among them.", "While one sign of carrier conducts, the coefficient depends on how the relaxation time changes with energy, and not on its length. The second set of values has scattering in proportion to the density of states, which in doped crystals missed measurements by more, nearly always falling short, and sometimes had the wrong sign. Among undoped semimetals it had the measured sign in CoSi, NbP, NbAs, TaAs and ScAs, but on r²SCAN's bands not in Fe₂VAl.", "Doping only moves the Fermi level in the static crystal's bands, which is crude at 10²¹ per cm³. Phonon drag and polarons are left out, and whether the crystal can be so doped or so heated isn't calculated."], "caution": "Some of these results are doubtful; see the notes after them.", "values": {"seebeck_coefficient_microvolt_per_K": null}, "structure": {"cell": {"a": 5.735, "b": 6.07, "c": 6.44, "alpha": 114.6, "beta": 95.96, "gamma": 111.5}, "sites": [["Bi", "2i", 0.3594, 0.7409, 0.6488], ["Pd", "1a", 0, 0, 0], ["Pd", "1b", 0, 0, 0.5], ["Pd", "1c", 0, 0.5, 0], ["Pd", "1e", 0.5, 0.5, 0], ["O", "2i", 0.0172, 0.3676, 0.2445], ["O", "2i", 0.141, 0.8962, 0.2273], ["O", "2i", 0.3355, 0.3615, 0.6462], ["O", "2i", 0.3746, 0.1456, 0.9916]], "relaxed_in": "r²SCAN", "starting_structure": "a calculated one from the Materials Project"}, "ground_state": {"method": "r²SCAN", "program": "dft", "energy_above_hull_meV_per_atom": 0, "magnetic_order": "none"}, "notes_on_the_results": {"notes": ["The interpolation puts a band edge 50 meV beyond every calculated level, which is more than our check allows. So the figures are only a guide, and aren't counted as this crystal's values.", "The undoped crystal's own electrons and holes change the coefficient by 10 μV/K or more up to 10²¹ per cm³ at 300 K, up to 10²¹ at 600 K and up to 10²¹ at 900 K, and the second set's often at heavier doping and lower temperature too. Those values, of which some even have their sign reversed, hang on the overlap, and on giving electrons and holes the same relaxation time. r²SCAN can close a real gap. HSE06 gives these bands a gap of 0.51 eV.", "The bands have an overlap of 0.13 eV, against an overlap of 0.12 eV without spin–orbit coupling. A narrow gap or an overlap can change much with the method, and these results with it.", "Within 0.3 eV of their bottom, the conduction bands have minima at a point near k = (0.25, −0.39, 0.29) (2 valleys). Here k is in the reciprocal axes of the conventional cell. Valleys with a barrier of under 15 meV between them count as one.", "If the real crystal has a gap, even HSE06 may leave it too narrow or closed, since the structure was relaxed without one, which can move the bonds that set it.", "The undoped values hang on the overlap, and the coefficient above all on the assumption that electrons and holes have the same relaxation time.", "The values without an axis are for grains of all orientations side by side. In so low a symmetry the axes are the conductivity's principal ones, which are found anew at each doping and temperature. It can conduct under 5% as well along the third as it does at best, so the coefficient there is of little use, and a few carriers of the other sign can set it.", "The highest power factor is sought among the dopings of 10¹⁷ to 10²¹ per cm³ that give the coefficient the carriers' own sign, and leave the Fermi level within 0.5 eV of the overlap. At 300 K it is still rising at one of those limits. At 600 and 900 K there is no such doping. At 300 K its coefficient is under 100 μV/K in size, so the carriers' own conduction of heat would leave a poor thermoelectric."]}, "run_times": {"this_property": ["r²SCAN+SOC single point with band energies, 5 runs (14 atoms, 294 k-points): from 57 s (bands at 122 k-points) to 2.2 min (bands at 153 k-points) on 16 vCPUs, summing to 7.3 min.", "BoltzTraP2, band interpolation and Boltzmann transport (14 atoms, 7 bands, 658 irreducible k-points): 10 s on 4 vCPUs (Intel Xeon).", "BoltzTraP2, band interpolation and search for valleys (14 atoms, 7 bands, 658 irreducible k-points): 7 s on 4 vCPUs (Intel Xeon).", "Together these used 2.0 vCPU-hours."]}}